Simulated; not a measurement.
{"formula": "C12H8Br2N4Ni", "space_group": "Fdd2", "property": "magnetic ground state among collinear orders", "method": {"name": "r²SCAN+rVV10", "program": "dft", "known_error": "On insulators without a U in our tests, it told rightly whether a magnet has a net moment or is an antiferromagnet in 124 of 135, missed measured ordered moments by 0.4 μB on average, and gave an order to 9 of 22 that really have none. Its competing phases and elements may have used one too. Put on one zero, their energies agreed within 0.13 meV per atom in nine of ten, but about one magnetic run in fifty ended in another state."}, "notes": ["The moments are spins alone, and a site's is that within a sphere whose radius is about 0.4 of its atom's shortest bond.", "A label such as N1 counts that element's sites, in the structure's order.", "Without a U, the gap in r²SCAN+rVV10 of a compound with moments on an open d shell can be several times too narrow."], "caution": "Some of these results are doubtful; see the notes after them.", "values": {"magnetic_order": "ferromagnetic", "kind_of_order_is_decided_in_this_method": false, "net_moment_μB_per_formula_unit": 2.0, "magnetisation_T": 0.071, "site_moments_μB": {"Ni": 1.54, "N1": 0.03, "Br": 0.12}, "list_of_orders": [{"order": "spins opposed in none of the Ni–Ni pairs at 3.69 Å and all at 9.48 Å", "energy_meV_per_magnetic_atom": -0.1}, {"order": "spins opposed in none of the Ni–Ni pairs at 3.69 Å and half at 9.48 Å", "energy_meV_per_magnetic_atom": 0.0}, {"order": "parallel spins", "energy_meV_per_magnetic_atom": 0}, {"order": "spins opposed in all of the Ni–Ni pairs at 3.69 Å and 1/4 at 9.48 Å", "energy_meV_per_magnetic_atom": 8.8}]}, "structure": {"cell": {"a": 26.515, "b": 26.854, "c": 3.687}, "sites": [["Ni", "8a", 0, 0, 0], ["C", "16b", 0.0036, 0.1104, 0.0337], ["C", "16b", 0.0129, 0.3411, 0.6014], ["C", "16b", 0.0239, 0.1972, 0.1347], ["C", "16b", 0.0645, 0.332, 0.6448], ["C", "16b", 0.0777, 0.4192, 0.545], ["C", "16b", 0.0969, 0.3721, 0.6115], ["N", "16b", 0.0281, 0.428, 0.5119], ["N", "16b", 0.055, 0.2271, 0.1656], ["H", "16b", 0.0432, 0.102, 0.999], ["H", "16b", 0.0782, 0.2948, 0.7021], ["H", "16b", 0.1023, 0.4512, 0.5197], ["H", "16b", 0.1129, 0.1167, 0.3921], ["Br", "16b", 0.0627, 0.0232, 0.5086]], "relaxed_in": "r²SCAN+rVV10", "starting_structure": "a measured one from the Crystallography Open Database"}, "ground_state": {"method": "r²SCAN+rVV10", "program": "dft", "energy_above_hull_meV_per_atom": 276}, "notes_on_the_results": {"notes": ["By their coarse meshes of k-points, the list's energies can be several meV off.", "The crystal's relaxation began in space group Cc with 54 atoms in the primitive cell, and ended within 0.03 Å of the higher symmetry of space group Fdd2.", "The magnetic order is undecided, since the lowest states are too close to rank with confidence. One of them has opposed spins and no net moment, and the values are for another.", "No state is clearly lower than this one, of those found from six collinear starts. The list's distances and energies, per Ni, are from rougher runs with fewer k-points, on the structure relaxed from parallel spins. With the two compared states relaxed and with the full k-points, the best other state lies 0.1 meV per Ni lower. That is so slight that parallel spins are shown by convention. The list leaves out further states, from +8.8 up."]}}